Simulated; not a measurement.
{"formula": "LaMg4In2", "space_group": "P4_2/mnm", "property": "orbital make-up of the electronic states", "method": {"name": "r²SCAN, with Löwdin's projections of the states", "program": "our DFT code", "known_error": "In our tests on 61 crystals, our DFT code and VASP agreed within 0.05 eV on a centre and 1 point on a share nine times in ten, but another choice of orbitals often changes a share by 10 to 60% of itself, and typically moves a centre by 0.1 eV, or by 0.3 for an early metal's d and 0.7 for a metal's p."}, "notes": ["Our DFT code projects the states on free atoms' orbitals, made orthogonal by Löwdin's method, and our own script averages over energy, so counts and shares are approximate.", "A shell's centre is the mean energy of the middle 80% of its filled states, over all its element's atoms, and its marks are the means around their 10% and 90% points. Its count includes its share of the bonds, so a formally empty shell has one too.", "Energies are from the Fermi level, and states are counted down to −12 eV, or −17 for La 5d, In 5s and In 5p. A shell may have gaps between its marks, so its centre is a mean and needn't be a level. Weight in a distant band can pull a mark far out, and the centre too.", "Densities of states are of both spins, and are converged to about 5%, except beside narrow peaks and in dips. Those at the Fermi level are averaged over about 0.1 eV, so beside a steep edge they take in its tail.", "The rest of the states lies in shells that aren't named, such as most elements' outer s, or in no orbital, as between the atoms. Most metals' empty p shells aren't projected on, so their neighbours' counts and shares take in part of that weight.", "The d shell of La is wide enough to take in part of the neighbours' states, so its weight in the filled states and at the Fermi level can be too high.", "The f shell of La is empty in the free atom, so its count is mixed in from other states, and its weight in the filled states and at the Fermi level depends much on the projection.", "These states are calculated without spin–orbit coupling, which would split In 5p."], "values": {"filled_shells": {"La 5d": {"electrons_per_atom": 2.3, "centre_eV": -1.57, "lower_mark_eV": -5.2, "upper_mark_eV": -0.2}, "La 4f": {"electrons_per_atom": 0.1, "centre_eV": -1.12, "lower_mark_eV": -3.3, "upper_mark_eV": -0.1}, "In 5s": {"electrons_per_atom": 1.5, "centre_eV": -5.78, "lower_mark_eV": -7.1, "upper_mark_eV": -2.5}, "In 5p": {"electrons_per_atom": 3.4, "centre_eV": -1.95, "lower_mark_eV": -4.1, "upper_mark_eV": -0.5}}, "states_at_the_fermi_level_per_eV_per_atom": 0.56, "mean_states_per_eV_per_atom_in_ranges_from_the_fermi_level": {"−1.5 to 0 eV": 0.53, "−0.3 to 0 eV": 0.56, "0 to 0.3 eV": 0.51, "0 to 1.5 eV": 0.52}, "shares_at_the_fermi_level_percent": {"La 5d": 34, "In 5p": 31, "La 4f": 3, "In 5s": 2, "the rest": 30}, "states_at_the_fermi_level_per_eV_per_atom_of_its_element": {"La 5d": 1.33, "La 4f": 0.11, "In 5s": 0.045, "In 5p": 0.61}}, "structure": {"cell": {"a": 8.71, "c": 4.689}, "sites": [["La", "2a", 0, 0, 0], ["Mg", "8i", 0.1574, 0.595, 0], ["In", "4f", 0.2907, 0.2907, 0]], "relaxed_in": "r²SCAN", "starting_structure": "a calculated one from the Alexandria database"}, "ground_state": {"method": "r²SCAN", "program": "our DFT code", "energy_above_hull_meV_per_atom": 21, "magnetic_order": "none"}, "notes_on_the_results": {"notes": ["Within 1.5 eV of the Fermi level the density of states, per eV and atom and averaged over about 0.1 eV, is highest (1.28) at the upper end of that range. Within 1.5 eV of the Fermi level it is lowest (0.33) at +0.55 eV."]}, "run_times": {"this_property": ["Our DFT code, r²SCAN single point with density of states (14 atoms, 128 k-points, 896-point k-mesh for the density of states): 27 s on 16 vCPUs (AMD EPYC)."]}}